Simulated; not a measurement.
{"formula": "LaAcH6", "space_group": "R-3m", "property": "relaxed structure and formation energy", "method": {"name": "r²SCAN", "program": "dft", "known_error": "On compounds other than oxides and halides in our tests, it missed measured formation enthalpies by 0.06 eV per atom and volumes by 1.6% on average."}, "notes": ["A learned potential took the relaxation's first steps, and DFT finished it. No distortion of lower symmetry was looked for, except any that an order of spins or orbitals brings, so the crystal may be unstable against one.", "The values with spin–orbit coupling rest on a further run, with no atom moved. All the others leave it out.", "The hull is built from a list of measured and predicted phases of these elements, in the same method. Most of those were relaxed by a learned potential and then loosely by DFT, which in a few left the potential's cell as it was.", "The formation energy leaves out zero-point energy, which matters with so much hydrogen.", "A label such as H1 counts that element's sites, in the structure's order.", "The formation energy is relative to double hcp La, fcc Ac and H₂ molecules.", "Our list of phases has no other structure of this formula, so none was compared.", "Actinium has no stable isotope, so this crystal is radioactive."], "caution": "Some of these results are doubtful; see the notes after them.", "values": {"formation_energy_eV_per_atom": -0.669, "energy_above_hull_meV_per_atom": 10, "cohesive_energy_eV_per_atom": 3.35, "band_gap_eV": 0.53, "gap_is_direct": true, "least_direct_gap_eV": 0.53, "density_g_per_cm3": 6.68, "volume_Å3_per_atom": 11.55, "magnetic_order": "none", "formation_energy_with_spin_orbit_eV_per_atom": -0.669, "band_gap_with_spin_orbit_eV": 0.47, "least_direct_gap_with_spin_orbit_eV": 0.47, "dimensions_of_bonding": 3, "is_polar": false, "nearest_neighbours_Å": {"La–H": 2.41, "H–H": 2.42, "Ac–H": 2.49}, "neighbours": {"La": "14 H (2 at 2.41, 6 at 2.45 and 6 at 2.85 Å), 6 La at 4.03 Å and 6 Ac at 4.03 Å", "Ac": "14 H (6 at 2.49, 2 at 2.52 and 6 at 2.84 Å), 6 Ac at 4.03 Å and 6 La at 4.03 Å", "H1": "1 La at 2.41 Å and 3 Ac at 2.49 Å", "H2": "8 H at 2.42 to 2.52 Å, 3 Ac at 2.84 Å and 3 La at 2.85 Å", "H3": "4 H (1 at 2.42 and 3 at 2.49 Å), 3 La at 2.45 Å and 1 Ac at 2.52 Å"}, "lowest_mixture_of_other_formulas": [{"formula": "AcH3", "space_group": "Fm-3m", "share_of_atoms": 0.5, "formation_energy_eV_per_atom": -0.675, "structure_is_from": "the Materials Project"}, {"formula": "LaH3", "space_group": "P6_3cm", "share_of_atoms": 0.5, "formation_energy_eV_per_atom": -0.683, "structure_is_by_analogy": true}], "energy_above_that_mixture_meV_per_atom": 10}, "structure": {"cell": {"a": 4.028, "c": 19.736}, "sites": [["La", "3a", 0, 0, 0], ["Ac", "3b", 0, 0, 0.5], ["H", "6c", 0, 0, 0.1219], ["H", "6c", 0, 0, 0.2497], ["H", "6c", 0, 0, 0.3721]], "relaxed_in": "r²SCAN", "before_relaxation": {"source": "a calculated one from the Alexandria database", "space_group": "R-3m", "cell": {"a": 4.001, "c": 19.588}, "sites": [["La", "3a", 0, 0, 0], ["Ac", "3b", 0, 0, 0.5], ["H", "6c", 0, 0, 0.1218], ["H", "6c", 0, 0, 0.2501], ["H", "6c", 0, 0, 0.3721]]}}, "notes_on_the_results": {"notes": ["With a gap as narrow as this crystal's, r²SCAN can put the wrong valley lowest, as it does in Ge.", "Through its 14 H, La shares faces with 6 La and 6 Ac, and corners with 6 Ac. Through its 14 H, Ac shares faces with 6 La and 6 Ac, and corners with 6 La.", "No moments survive from a start with parallel spins.", "The band gap is direct, at Γ.", "At its size, the gap in r²SCAN is typically 20 to 40% too narrow, by our tests, and can be under half the real one."]}, "run_times": {"relaxation_and_ground_state": ["The learned potential PET-MAD, first guess at the structure, which DFT may not use (8 atoms): 13 s on 4 vCPUs (AMD EPYC).", "r²SCAN single point, 4 runs (8 atoms): from 7 s (108 k-points) to 20 s (108 k-points, spin-polarised) on 4 vCPUs (Intel Xeon), summing to 43 s.", "r²SCAN relaxation (8 atoms, 196 k-points, 5 steps): 14 s on 4 vCPUs (Intel Xeon).", "r²SCAN single point with band energies, 2 runs (8 atoms, 256 k-points): 7 s (bands at 7 k-points) and 12 s (bands at 150 k-points) on 4 vCPUs (Intel Xeon).", "r²SCAN+SOC single point with band energies (8 atoms, 108 k-points, bands at 9 k-points): 21 s on 4 vCPUs (Intel Xeon).", "Together these used 7.3 vCPU-minutes."]}}